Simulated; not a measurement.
{"formula": "Rb3Sc2Cl9", "space_group": "R-3c", "property": "phonon spectrum", "method": {"name": "harmonic phonons by finite displacements in r²SCAN+rVV10", "program": "The DFT code for the forces and phonopy 4.13 for the interpolation, with our own scripts for the force constants and sums", "known_error": "In our tests of r²SCAN on insulators without moments, the highest optical frequency at Γ, without any longitudinal shift, was typically 1.3% from the measured one (91 crystals) and the entropy at 298 K 1.2% (62), with nine in ten within about 6 and 4%, but one soft polar mode was 30% too low."}, "notes": ["The force constants are from frozen waves at 4 distinct wavevectors, on a superlattice that is at least 18 Å across.", "The LO–TO splitting is from Born charges and ε∞ found by perturbation theory with r²SCAN.", "The optical frequencies at Γ are without the shift of the longitudinal modes.", "The sums over the modes are given whether or not the crystal survives to each temperature, and leave out anharmonicity and thermal expansion.", "An instability between the calculated wavevectors could be missed, as could a weak one to a uniform strain.", "The Debye temperature is that of a Debye spectrum with the same mean frequency, and can lie far from the usual one, which rests on the sound waves.", "The dispersion's lines are in the reciprocal axes of the conventional cell, and run from Γ up to the wave that doubles the primitive cell. A point with * is interpolated, which is least sure for the lowest branches, and can make a real mode imaginary. At ζ = 0 the longitudinal modes have their shift for that direction.", "Wavevectors q are in the reciprocal axes of the conventional cell.", "The remaining notes are on the crystal's structure and ground state.", "The gap of a halide in r²SCAN+rVV10 is typically 25 to 35% too narrow, by our tests."], "values": {"has_imaginary_modes": false, "highest_frequency_cm-1": 392, "optical_frequencies_at_gamma_cm-1": [34, 46, 46, 48, 51, 51, 52, 52, 53, 53, 58, 58, 60, 60, 60, 62, 66, 69, 72, 72, 72, 72, 74, 74, 76, 81, 81, 87, 87, 92, 96, 96, 102, 102, 105, 105, 106, 111, 122, 122, 128, 128, 129, 130, 130, 131, 136, 136, 137, 137, 151, 172, 172, 174, 174, 180, 183, 189, 189, 191, 191, 217, 217, 223, 223, 245, 255, 270, 276, 306, 313, 328, 328, 343, 343, 350, 350, 351, 361, 361, 361], "highest_longitudinal_frequency_at_gamma_cm-1": 392, "frequencies_at_zone_boundary_cm-1": {"q = (0, 1/2, 1)": [25, 38, 41, 41, 42, 42, 43, 47, 50, 51, 53, 54, 56, 56, 57, 58, 59, 63, 63, 64, 65, 66, 72, 73, 74, 75, 75, 76, 77, 83, 86, 92, 92, 93, 94, 96, 101, 108, 108, 111, 117, 124, 124, 125, 125, 129, 131, 132, 133, 135, 136, 138, 139, 153, 172, 172, 173, 175, 177, 182, 189, 190, 190, 191, 215, 216, 223, 230, 249, 263, 272, 272, 313, 319, 325, 330, 331, 343, 349, 349, 356, 362, 365, 391], "q = (1/2, 0, 1/2)": [32, 32, 34, 34, 46, 46, 50, 50, 51, 51, 53, 53, 54, 54, 58, 58, 59, 59, 60, 60, 66, 66, 67, 67, 73, 73, 80, 80, 85, 85, 87, 87, 92, 92, 98, 98, 107, 107, 114, 114, 116, 116, 117, 117, 129, 129, 129, 129, 136, 136, 139, 139, 146, 146, 172, 172, 175, 175, 180, 180, 189, 189, 191, 191, 219, 219, 223, 223, 255, 255, 273, 273, 313, 313, 327, 327, 341, 341, 349, 349, 356, 356, 380, 380], "q = (0, 0, 3/2)": [40, 40, 40, 40, 43, 43, 50, 50, 50, 50, 51, 51, 55, 55, 55, 55, 57, 57, 70, 70, 70, 70, 70, 70, 74, 74, 75, 75, 75, 75, 82, 82, 92, 92, 92, 92, 114, 114, 117, 117, 117, 117, 119, 119, 129, 129, 129, 129, 136, 136, 136, 136, 148, 148, 174, 174, 174, 174, 176, 176, 189, 189, 189, 189, 221, 221, 221, 221, 257, 257, 272, 272, 321, 321, 327, 327, 327, 327, 359, 359, 368, 368, 368, 368]}, "dispersion_cm-1": {"(ζ, 0, 0)": {"ζ = 0": [0, 0, 0, 34, 46, 46, 48, 51, 51, 52, 52, 53, 53, 58, 58, 60, 60, 60, 62, 66, 69, 72, 73, 73, 74, 74, 77, 81, 81, 87, 87, 92, 92, 96, 100, 102, 102, 105, 105, 106, 111, 122, 122, 128, 128, 129, 130, 130, 131, 136, 136, 137, 138, 151, 172, 172, 174, 176, 180, 183, 189, 189, 191, 191, 217, 217, 223, 225, 245, 255, 270, 276, 306, 313, 328, 328, 343, 345, 350, 351, 361, 361, 361, 392], "ζ = 3/4*": [22, 31, 35, 44, 44, 46, 48, 49, 49, 52, 53, 54, 55, 56, 56, 58, 60, 60, 60, 66, 66, 68, 70, 70, 72, 75, 75, 77, 78, 85, 86, 88, 90, 92, 95, 96, 106, 108, 108, 111, 115, 124, 124, 126, 128, 129, 131, 132, 133, 135, 135, 138, 139, 153, 172, 173, 173, 175, 175, 182, 189, 189, 190, 191, 217, 219, 222, 225, 249, 264, 272, 272, 312, 323, 324, 329, 335, 339, 348, 356, 357, 363, 366, 384], "ζ = 3/2": [25, 38, 41, 41, 42, 42, 43, 47, 50, 51, 53, 54, 56, 56, 57, 58, 59, 63, 63, 64, 65, 66, 72, 73, 74, 75, 75, 76, 77, 83, 86, 92, 92, 93, 94, 96, 101, 108, 108, 111, 117, 124, 124, 125, 125, 129, 131, 132, 133, 135, 136, 138, 139, 153, 172, 172, 173, 175, 177, 182, 189, 190, 190, 191, 215, 216, 223, 230, 249, 263, 272, 272, 313, 319, 325, 330, 331, 343, 349, 349, 356, 362, 365, 391]}, "(ζ, ζ, 0)": {"ζ = 0": [0, 0, 0, 34, 46, 46, 48, 51, 51, 52, 52, 53, 53, 58, 58, 60, 60, 60, 62, 66, 69, 72, 73, 73, 74, 74, 77, 81, 81, 87, 87, 92, 92, 96, 100, 102, 102, 105, 105, 106, 111, 122, 122, 128, 128, 129, 130, 130, 131, 136, 136, 137, 138, 151, 172, 172, 174, 176, 180, 183, 189, 189, 191, 191, 217, 217, 223, 225, 245, 255, 270, 276, 306, 313, 328, 328, 343, 345, 350, 351, 361, 361, 361, 392], "ζ = 1/3*": [19, 33, 38, 41, 43, 45, 46, 49, 50, 51, 53, 54, 56, 57, 58, 58, 60, 61, 61, 62, 63, 65, 67, 70, 74, 74, 77, 78, 82, 86, 89, 89, 90, 95, 96, 99, 103, 106, 108, 110, 112, 124, 124, 124, 127, 129, 131, 132, 133, 136, 136, 138, 139, 153, 171, 172, 174, 175, 178, 182, 189, 190, 190, 191, 215, 218, 223, 227, 248, 261, 272, 273, 310, 318, 328, 332, 332, 340, 347, 349, 358, 365, 365, 391], "ζ = 1/2": [25, 38, 41, 41, 42, 42, 43, 47, 50, 51, 53, 54, 56, 56, 57, 58, 59, 63, 63, 64, 65, 66, 72, 73, 74, 75, 75, 76, 77, 83, 86, 92, 92, 93, 94, 96, 101, 108, 108, 111, 117, 124, 124, 125, 125, 129, 131, 132, 133, 135, 136, 138, 139, 153, 172, 172, 173, 175, 177, 182, 189, 190, 190, 191, 215, 216, 223, 230, 249, 263, 272, 272, 313, 319, 325, 330, 331, 343, 349, 349, 356, 362, 365, 391]}, "(0, 0, ζ)": {"ζ = 0": [0, 0, 0, 34, 46, 46, 48, 51, 51, 52, 52, 53, 54, 58, 58, 60, 60, 60, 66, 69, 72, 72, 72, 73, 73, 74, 74, 79, 81, 81, 87, 87, 92, 96, 96, 102, 102, 105, 105, 106, 111, 122, 122, 128, 128, 130, 130, 131, 136, 136, 136, 137, 137, 151, 172, 172, 174, 174, 180, 183, 189, 189, 191, 191, 217, 217, 223, 223, 255, 267, 270, 276, 313, 328, 328, 343, 343, 350, 350, 350, 351, 361, 361, 361], "ζ = 3/4*": [21, 21, 29, 43, 45, 45, 49, 50, 50, 50, 54, 54, 55, 56, 56, 58, 58, 58, 59, 69, 69, 71, 73, 73, 75, 75, 75, 76, 79, 79, 89, 89, 91, 92, 92, 92, 106, 110, 110, 113, 116, 121, 121, 125, 128, 128, 130, 130, 135, 135, 139, 139, 140, 151, 173, 173, 174, 174, 175, 184, 189, 189, 190, 190, 218, 218, 223, 223, 249, 267, 272, 273, 312, 325, 325, 338, 339, 339, 350, 350, 357, 361, 372, 372], "ζ = 3/2": [40, 40, 40, 40, 43, 43, 50, 50, 50, 50, 51, 51, 55, 55, 55, 55, 57, 57, 70, 70, 70, 70, 70, 70, 74, 74, 75, 75, 75, 75, 82, 82, 92, 92, 92, 92, 114, 114, 117, 117, 117, 117, 119, 119, 129, 129, 129, 129, 136, 136, 136, 136, 148, 148, 174, 174, 174, 174, 176, 176, 189, 189, 189, 189, 221, 221, 221, 221, 257, 257, 272, 272, 321, 321, 327, 327, 327, 327, 359, 359, 368, 368, 368, 368]}}, "density_of_states": {"bin_width_cm-1": 20, "percent_of_modes": [0, 3, 18, 12, 9, 7, 12, 2, 6, 6, 2, 2, 2, 3, 0, 2, 4, 4, 2, 1]}, "mean_frequency_cm-1": 148, "mean_frequency_by_element_cm-1": {"Rb": 58, "Sc": 239, "Cl": 158}, "debye_temperature_of_the_mean_frequency_K": 284, "widest_gap_cm-1": 30, "branch_groups": [{"branches": 54, "range_cm-1": [0, 153], "kinetic_energy_percent": {"Cl": 59, "Rb": 33}}, {"branches": 10, "range_cm-1": [171, 191], "kinetic_energy_percent": {"Cl": 89, "Sc": 11}}, {"branches": 4, "range_cm-1": [215, 230], "kinetic_energy_percent": {"Cl": 95}}, {"branches": 4, "range_cm-1": [245, 276], "kinetic_energy_percent": {"Cl": 81, "Sc": 19}}, {"branches": 12, "range_cm-1": [306, 392], "kinetic_energy_percent": {"Cl": 51, "Sc": 49}}], "zero_point_energy_meV_per_atom": 27.5, "vibrational_free_energy_meV_per_atom": {"50 K": 26, "100 K": 20, "200 K": -5, "298 K": -41, "600 K": -195, "1000 K": -458}, "vibrational_entropy_J_per_K_mol_atoms": {"50 K": 7.1, "100 K": 16.8, "200 K": 30.6, "298 K": 39.8, "600 K": 56.7, "1000 K": 69.3}, "isochoric_heat_capacity_J_per_K_mol_atoms": {"50 K": 10.7, "100 K": 17.3, "200 K": 22.1, "298 K": 23.5, "600 K": 24.6, "1000 K": 24.8}, "isochoric_specific_heat_at_298_K_J_per_g_K": 0.495, "mean_on_site_force_constant_N_per_m": {"Rb": 19, "Sc": 188, "Cl": 68}, "rms_displacement_along_one_axis_at_298_K_Å": {"Rb": 0.182, "Sc": 0.132, "Cl": 0.162}, "rms_displacement_along_one_axis_at_0_K_Å": {"Rb": 0.061, "Sc": 0.051, "Cl": 0.065}, "rms_displacement_by_axis_at_298_K_Å": {"Rb": {"c": 0.199, "perpendicular to c": 0.173}, "Sc": {"c": 0.15, "perpendicular to c": 0.123}, "Cl": {"c": 0.174, "perpendicular to c": 0.156}}}, "structure": {"cell": {"a": 12.278, "c": 17.531}, "sites": [["Rb", "18e", 0.3388, 0, 0.25], ["Sc", "12c", 0, 0, 0.1509], ["Cl", "18e", 0.8431, 0, 0.25], ["Cl", "36f", 0.005, 0.1746, 0.4131]], "relaxed_in": "r²SCAN+rVV10", "starting_structure": "a calculated one from the Materials Cloud three-dimensional crystals database, as copied in the data set Massive Atomic Diversity"}, "ground_state": {"method": "r²SCAN+rVV10", "program": "dft", "energy_above_hull_meV_per_atom": 0, "magnetic_order": "none"}, "notes_on_the_results": {"notes": ["The zone's boundary is listed only where a wave doubles the cell. The softest mode there has 69% of its kinetic energy on Cl, 20% on Sc and 10% on Rb, and moves the atoms mostly along c."]}, "run_times": {"this_property": ["r²SCAN+rVV10 single point (28 atoms, 16 k-points): 22 s on 4 vCPUs (AMD EPYC).", "r²SCAN+rVV10 single point, 68 runs: from 14 s (28 atoms, 16 k-points) to 40 s (56 atoms, 8 k-points) on 16 vCPUs (AMD EPYC), summing to 27 min.", "r²SCAN DFPT permittivity and Born charges with their ground state (28 atoms, 3×3×3 k-mesh, further k-points of its own for the field's response): 29 s on 16 vCPUs (AMD EPYC).", "phonopy, phonon spectrum and thermal properties from given force constants (28 atoms): 6 s on 4 vCPUs (AMD EPYC).", "phonopy, phonon density of states from given force constants (28 atoms): 2 s on 4 vCPUs (AMD EPYC).", "phonopy, phonon dispersion from given force constants (28 atoms): 3 s on 4 vCPUs (AMD EPYC).", "Together these used 7.4 vCPU-hours."]}}